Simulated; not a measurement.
{"formula": "FeCr2Se4", "space_group": "C2/m", "property": "band gap", "method": {"name": "HSE06, without phonons or spin–orbit coupling", "program": "dft", "known_error": "In our tests on 44 magnetic insulators of 3d metals, HSE06 missed the measured gap, mostly an edge of absorption, by 0.7 eV on average, and was usually too wide."}, "notes": ["Whether the gap is direct is judged in the zone of the magnetic cell, which is twice as large as the crystal's primitive cell and folds its bands.", "HSE06 can open a false gap in a magnetic chalcogenide, pnictide or intermetallic compound of V, Cr, Fe, Co or Ni that is really a metal, or make a real gap far too wide: in one of our tests three times the measured one.", "The remaining notes are on the crystal's structure and ground state.", "r²SCAN's large moments can open a gap in a chalcogenide or pnictide of Fe, Co or Ni that is really a metal, as FeSe is, though a real gap may also be over twice as wide.", "r²SCAN can choose the wrong magnetic order, or give one to a crystal that really has none."], "caution": "The crystal's structure or ground state is in some doubt; see the notes after the results.", "values": {"band_gap_eV": 1.28, "gap_type": "indirect", "least_direct_gap_eV": 1.5}, "structure": {"cell": {"a": 13.467, "b": 3.65, "c": 6.291, "beta": 118.43}, "sites": [["Fe", "2a", 0, 0, 0], ["Cr", "4i", 0.2563, 0, 0.2374], ["Se", "4i", 0.1228, 0, 0.7908], ["Se", "4i", 0.3643, 0, 0.7029]], "relaxed_in": "r²SCAN", "starting_structure": "a calculated one from the Materials Project"}, "ground_state": {"method": "r²SCAN", "program": "dft", "energy_above_hull_meV_per_atom": 23, "band_gap_eV": 0.44, "magnetic_order": "antiferromagnetic"}, "notes_on_the_results": {"notes": ["HSE06 was started in more than one way, since it can stay in whichever state of an open shell it begins with.", "The run that is given began from a filling of the orbitals that a search in PBEsol+U had found, with a U on the d or f orbitals in its semilocal first stage alone.", "It ends 0.8 meV per atom below the state that HSE06 reaches from r²SCAN's moments alone, on the same structure.", "Its orbitals have less symmetry than the structure, which wasn't relaxed in that state.", "A distortion would probably widen the gap, and an edge may lie at only some of the k-points that the structure makes equivalent.", "Another state of the electrons lies only 0.8 meV per atom above this one in HSE06, and has a gap of about 1.4 eV, so the result hangs on a very small difference in energy.", "The remaining notes are on the crystal's structure and ground state.", "Against the structure on which the magnetic orders were first compared, the lowest one's relaxation strains the crystal by up to 2.0% and shifts atoms by up to 0.06 Å."]}, "run_times": {"this_property": ["HSE06 single point with band energies, 3 runs (14 atoms, 36 k-points, spin-polarised): from 6.3 min to 25 min (both of those: bands at 7 k-points) on 16 vCPUs, summing to 56 min.", "PBEsol+U single point (14 atoms, 15 k-points, spin-polarised): 22 s on 4 vCPUs (Intel Xeon).", "PBEsol+U single point (14 atoms, 15 k-points, spin-polarised): 77 s on 16 vCPUs (Intel Xeon).", "PBEsol+U search for the lowest filling of the orbitals (14 atoms, 15 k-points, spin-polarised, light settings): 17 min on 4 vCPUs (Intel Xeon).", "Together these used 16 vCPU-hours."]}}